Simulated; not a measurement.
{"formula": "Sr3WO6", "space_group": "Cc", "property": "orbital make-up of the electronic states", "method": {"name": "r²SCAN, with Löwdin's projections of the states", "program": "our DFT code", "known_error": "In our tests on 61 crystals, our DFT code and VASP agreed within 0.05 eV on a centre and 1 point on a share nine times in ten, but another choice of orbitals often changes a share by 10 to 60% of itself, and typically moves a centre by 0.1 eV, or by 0.3 for an early metal's d and 0.7 for a metal's p."}, "notes": ["Our DFT code projects the states on free atoms' orbitals, made orthogonal by Löwdin's method, and our own script averages over energy, so counts and shares are approximate.", "A shell's centre is the mean energy of the middle 80% of its filled states, over all its element's atoms, and its marks are the means around their 10% and 90% points. Its count includes its share of the bonds, so a formally empty shell has one too.", "What a shell has below the lowest energy that is counted, as in the 2s bands of N, O and F, is left out, so its count can be short.", "Energies are from the valence-band top, and states are counted down to −12 eV. A shell may have gaps between its marks, so its centre is a mean and needn't be a level. Weight in a distant band can pull a mark far out, and the centre too.", "The shares of the highest filled and the lowest empty state are means over any states that are degenerate with them. Those within 0.3 eV can differ, since a flatter band nearby can outweigh that state.", "The rest of the states lies in shells that aren't named, such as most elements' outer s, or in no orbital, as between the atoms. Most metals' empty p shells aren't projected on, so their neighbours' counts and shares take in part of that weight.", "The empty d shell of Sr is projected on for the shares, and not for the counts.", "The d shell of Sr is wide enough to take in part of the neighbours' states, so its weight in the filled states can be too high.", "These states are calculated without spin–orbit coupling, which would split W 5d.", "The remaining notes are on the crystal's structure and ground state.", "In a wide-gap oxide of Ti, V, Nb, Ta, Mo or W, the gap in r²SCAN is typically 0 to 15% below the measured edge of absorption, by our tests."], "values": {"filled_shells": {"W 5d": {"electrons_per_atom": 3.0, "centre_eV": -3.87, "lower_mark_eV": -4.3, "upper_mark_eV": -3.3}, "O 2p": {"electrons_per_atom": 5.1, "centre_eV": -1.77, "lower_mark_eV": -4.0, "upper_mark_eV": -0.3}}, "shares_within_0.3_eV_of_the_valence_band_top_percent": {"O 2p": 94, "Sr 4d": 3, "the rest": 2}, "shares_within_0.3_eV_of_the_conduction_band_bottom_percent": {"W 5d": 60, "O 2p": 21, "Sr 4d": 15, "the rest": 4}, "shares_of_the_highest_filled_state_percent": {"O 2p": 95, "Sr 4d": 3, "the rest": 1}, "shares_of_the_lowest_empty_state_percent": {"W 5d": 62, "Sr 4d": 19, "O 2p": 16, "the rest": 4}}, "structure": {"cell": {"a": 10.074, "b": 17.693, "c": 10.182, "beta": 108.66}, "sites": [["Sr", "4a", 0, 0.0674, 0], ["Sr", "4a", 0.0606, 0.2589, 0.873], ["Sr", "4a", 0.0664, 0.1046, 0.3822], ["Sr", "4a", 0.1002, 0.4251, 0.4007], ["Sr", "4a", 0.327, 0.405, 0.124], ["Sr", "4a", 0.3349, 0.2645, 0.6064], ["Sr", "4a", 0.3382, 0.0918, 0.1839], ["Sr", "4a", 0.4192, 0.223, 0.9697], ["Sr", "4a", 0.4344, 0.0756, 0.5438], ["W", "4a", 0.2027, 0.0846, 0.7505], ["W", "4a", 0.2052, 0.4179, 0.7558], ["W", "4a", 0.2108, 0.2542, 0.2607], ["O", "4a", 0.0429, 0.3821, 0.6104], ["O", "4a", 0.049, 0.0235, 0.7592], ["O", "4a", 0.077, 0.1561, 0.6283], ["O", "4a", 0.0905, 0.4148, 0.8763], ["O", "4a", 0.0923, 0.1701, 0.1723], ["O", "4a", 0.1029, 0.3165, 0.1214], ["O", "4a", 0.1184, 0.2708, 0.3931], ["O", "4a", 0.1504, 0.4805, 0.1983], ["O", "4a", 0.2006, 0.137, 0.9157], ["O", "4a", 0.2052, 0.0276, 0.5827], ["O", "4a", 0.2728, 0.316, 0.8167], ["O", "4a", 0.3098, 0.4119, 0.6288], ["O", "4a", 0.3196, 0.1755, 0.3923], ["O", "4a", 0.3421, 0.333, 0.3598], ["O", "4a", 0.3403, 0.0122, 0.8515], ["O", "4a", 0.3436, 0.2375, 0.1662], ["O", "4a", 0.3542, 0.4579, 0.9083], ["O", "4a", 0.3647, 0.1434, 0.7426]], "relaxed_in": "r²SCAN", "starting_structure": "a calculated one from the Materials Project"}, "ground_state": {"method": "r²SCAN", "program": "our DFT code", "energy_above_hull_meV_per_atom": 0, "magnetic_order": "none"}, "run_times": {"this_property": ["Our DFT code, r²SCAN single point with density of states, 2 runs (60 atoms, 3×3×3 k-mesh, 294-point k-mesh for the density of states): 9.4 to 14 min each on 16 vCPUs (AMD EPYC).", "Of these, the runs added for the analysis of the shells (methods run: r²SCAN) used 2.5 vCPU-hours.", "Of these, the runs added for the analysis of the band edges (methods run: r²SCAN) used 3.7 vCPU-hours.", "A calculation may also rest on runs that weren't added for it."]}}